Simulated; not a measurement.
{"step": "Al(N(CH3)2)Cl2* → Al(N(CH3)2)Cl* + Cl*", "face": "θ-CuAl₂(001)", "about": "Part of a network of reactions for the thermal atomic layer deposition of CuAl2 on itself. The slab was cut from the crystal at rev-vdW-DF2's lattice (a = 6.044, c = 4.870 Å), and is 7.1 Å thick, with its lowest 55% of atoms held and Al outermost. In rev-vdW-DF2 it had the lowest surface energy of 29 endings of 9 low-index faces that aren't polar, each in its smallest cell, at chemical potentials midway between those of the film's equilibria with its two neighbouring solids. In rev-vdW-DF2's tests of this slab with Cl, CO and an adatom, a finer k-mesh than the energies' moved an energy of adsorption by up to 0.07 eV (5.8%), a wider cell (where the site was the same) by 0.02 eV (1.8%), and more held layers by 0.10 eV (8.0%), where the percentages are of those energies' mean size. The film is taken to be this form of the crystal, though it may grow in another, or be amorphous.", "method": "Plane-wave PAW DFT in our DFT code. rev-vdW-DF2 made the structures and vibrations, from starts that learned potentials proposed, and r²SCAN+rVV10, optB88-vdW and RPBE are single points on those structures. optB88-vdW is close kin to rev-vdW-DF2, so their agreement shows little, and RPBE has no dispersion, so it binds large fragments too weakly. A star marks what is adsorbed. Each fragment is alone in its cell on a clean face, where a film that grows is crowded and rough. Energies are electronic, with no zero-point energy unless they say so. The slab is Al64Cu24, with its lowest 48 atoms held, in a cell of 1.46 nm² by 25 Å, with a dipole correction. Its k-mesh is 3×3 for structures and 3×3 for energies, which are extrapolated from a Gaussian smearing of 0.2 eV. Each energy had a search for lower electronic states. rev-vdW-DF2's also tested for a magnet, and the other methods have spin only where it found one. Wavenumbers are with the slab held still, so by the reduced mass the stretch of a bond to one of its atoms is too low, by up to about half where that atom is much the lighter. Reactants and products are each at their lowest found, and apart, from runs that aren't among those timed here. Free molecules and solids were relaxed in rev-vdW-DF2 too, in cells and meshes of their own, and each method has one cutoff for them and the slab. Atoms count as bonded within 1.22 times the sum of their covalent radii plus 0.1 Å, and hollows of different stacking aren't told apart.", "search": "The learned potential PET-MAD began 18 scans and 40 guesses with the bonds half made, and refined the lowest, which it also tried at 24 other places. Another learned potential climbed from 32 copies of the lowest tops. DFT tried 3 of the lowest paths, and a lower one may exist. Moves between sites and conformers are taken to be faster than the step. One calculator jumped between all these structures, which is the likely cause of any warning on its trajectory's energy.", "known_errors": ["Against 15 barriers of small molecules on Ru, Rh, Ir and NiAl, derived from measurements (three are those of functionals that match molecular beams, one of them RPBE), the mean absolute error was 0.41 eV (46% of the mean size) in rev-vdW-DF2, 0.50 (55%) in r²SCAN+rVV10, 0.35 (39%) in optB88-vdW and 0.16 (18%) in RPBE. On average rev-vdW-DF2 put the 7 from the gas 0.56 eV (77%) too low, the 5 splittings on the surface 0.29 eV (31%) too low and the 3 recombinations 0.28 eV (22%) too high. In rev-vdW-DF2, 29 differences between them of over 0.2 eV (0.87 on average) were 58% off, and 86% had the right sign. So rev-vdW-DF2 missed our pass mark (0.2 eV and 25%, with differences under 50% off and 85% right in sign). RPBE met it. Trends between faces are barely tested. No measured case had a halogen, a precursor or a large ligand, or was on Mo or a silicide.", "In all 26 whole reactions that were checked against tabulated enthalpies (of metal halides, carbonyls and RuO₄), all four methods put the way from the gaseous precursor to the film too far uphill, by a mean 1.6 to 1.9 eV a molecule (47% to 57% of the mean size). Their spread doesn't show this error, and how it's shared among the steps is unknown.", "A random 162 steps were searched again on PET-MAD alone, about three times as hard and from another seed. In rev-vdW-DF2 its top was over 0.1 eV lower (about 14% of a typical barrier) in 24, and that much higher in 11. Only 10 of the lower ones were converged saddles that lead to the products, and those were at most 0.5 eV lower.", "As a test of the program alone, VASP made r²SCAN+rVV10 single points on the same structures for 1099 steps of smaller fragments without spin. Its barriers differed from our DFT code's by a mean 0.004 eV (0.6% of their mean size), and by at most 0.03."], "outcome": "The top is a saddle that was converged on DFT's forces, with a negative curvature along its mode. DFT relaxations from its two sides gave the structures before and after it. Those could stop at 0.05 eV/Å, so either may be a shelf and no true minimum.", "top_above_the_reactants_eV": {"rev-vdW-DF2": 0.31, "r²SCAN+rVV10": 0.48, "optB88-vdW": 0.29, "RPBE": 0.23, "range": "0.25 eV, 76% of their mean size (0.19 eV without RPBE)"}, "top_above_the_free_molecule_eV": {"rev-vdW-DF2": -1.97, "r²SCAN+rVV10": -1.99, "optB88-vdW": -2.08, "RPBE": -0.95, "range": "1.13 eV, 65% of their mean size (0.11 eV without RPBE)", "signs": "agree"}, "reaction_energy_eV": {"rev-vdW-DF2": 0.02, "r²SCAN+rVV10": 0.15, "optB88-vdW": -0.05, "RPBE": -0.12, "range": "0.27 eV, of values near zero (0.20 eV without RPBE)", "signs": "differ"}, "rates": {"about": "By transition-state theory, at kT/h over the highest in free energy of the top and the two sides, with no tunnelling, diffusion or count of equivalent paths. Where two fragments meet, a constant is per site, and is to be multiplied by both coverages. The adsorbate's atoms vibrate harmonically on a rigid slab, with imaginary modes and those under 50 cm⁻¹ raised to that, which understates the entropy of what is loosely bound.", "°C": [200, 300, 400], "forward": {"rev-vdW-DF2_zero_point_change_to_the_top_eV": -0.02, "rev-vdW-DF2_prefactor_over_the_top_at_300_°C_per_s": "5.2e+12", "log10_rate_constant_per_s": {"rev-vdW-DF2": [9.6, 10.2, 10.6], "r²SCAN+rVV10": [7.8, 8.7, 9.3], "optB88-vdW": [9.8, 10.3, 10.7], "RPBE": [10.5, 10.9, 11.2], "range": [2.7, 2.2, 1.9], "range_without_RPBE": [2.0, 1.6, 1.4]}}, "backward": {"rev-vdW-DF2_zero_point_change_to_the_top_eV": -0.01, "rev-vdW-DF2_prefactor_over_the_top_at_300_°C_per_s": "1.8e+12", "log10_rate_constant_per_s": {"rev-vdW-DF2": [9.2, 9.8, 10.1], "r²SCAN+rVV10": [8.8, 9.4, 9.8], "optB88-vdW": [8.7, 9.3, 9.8], "RPBE": [8.6, 9.2, 9.7], "range": [0.6, 0.6, 0.4], "range_without_RPBE": [0.5, 0.5, 0.3]}}, "from_the_gas": {"about": "Of an ideal gas that is trapped at every collision, and then either leaves or takes this step, on 15 sites a nm².", "collisions_per_site_and_s_at_10_Pa": [6800.0, 6200.0, 5700.0], "log10_chance_per_collision": {"rev-vdW-DF2": [0.0, 0.0, 0.0], "r²SCAN+rVV10": [0.0, 0.0, 0.0], "optB88-vdW": [0.0, 0.0, 0.0], "RPBE": [0.0, 0.0, 0.0], "range": [0.0, 0.0, 0.0], "range_without_RPBE": [0.0, 0.0, 0.0]}}}, "in_rev-vdW-DF2": {"apart": {"Al(N(CH3)2)Cl2*": "Al to 2 Al; N to 1 Al; Cl to 1 Al", "Al(N(CH3)2)Cl*": "Al to 3 Al; N to 1 Al", "Cl*": "Cl to 1 Al"}, "along_the_path": {"before": {"eV_against_the_top_on_the_structures_mesh": -0.19, "parting_Al1–Cl12_Å": 2.35, "bonded": "Al to 2 Al; N to 1 Al; Cl to 1 Al"}, "top": {"eV_against_the_top_on_the_structures_mesh": 0.0, "parting_Al1–Cl12_Å": 3.11, "bonded": "Al to 3 Al; N to 1 Al; Cl to 1 Al"}, "after": {"eV_against_the_top_on_the_structures_mesh": -0.11, "parting_Al1–Cl12_Å": 4.24, "bonded": "Al to 3 Al; N to 1 Al; Cl to 1 Al"}}, "at_the_top": {"bonds_to_the_slab_Å": {"Al1–Al(s)": [2.54, 2.89, 3.11], "N6–Al(s)": [2.01], "Cl12–Al(s)": [2.25]}, "own_bonds_Å": {"Al1–N6": 1.97, "C2–N6": 1.49, "N6–C7": 1.49, "Al1–Cl11": 2.14}, "bader_charge_e": -1.45, "bader_charges_e": {"Al1": 1.09, "C2": 0.27, "N6": -1.52, "C7": 0.29, "Cl11": -0.82, "Cl12": -0.84}, "work_function_eV": {"clean": 4.06, "with_it": 4.39}, "largest_move_of_a_slab_atom_Å": 0.54, "wavenumbers_cm-1": "69i 47 64 67 86 109 128 172 193 206 244 253 267 290 345 457 493 514 873 1004 1075 1080 1137 1198 1382 1410 1415 1433 1435 1449 2906 2909 2968 2973 2992 3011", "structure_Å": "Al1 0.00 0.00 2.30; C2 -1.21 2.50 2.99; H3 -1.28 3.59 2.86; H4 -1.20 2.27 4.07; H5 -2.11 2.04 2.55; N6 0.02 1.97 2.34; C7 1.18 2.56 3.05; H8 1.18 2.25 4.11; H9 1.14 3.66 3.01; H10 2.12 2.23 2.60; Cl11 -0.61 -0.66 4.24; Cl12 3.08 -0.34 2.54; Al(s) -2.07 0.13 -0.02; Al(s) -0.12 2.12 0.34; Al(s) 0.63 -1.19 0.15; Al(s) 3.61 -0.15 0.36"}}, "notes": ["No barrier was sought between the gas and its adsorbed state."], "run_times": ["a search for a fragment's poses with the learned potential PET-MAD (100 atoms): 466 s on 16 vCPUs (Intel Xeon).", "a search for a step's saddles with the learned potential PET-MAD (100 atoms): 654 s on 16 vCPUs (AMD EPYC).", "rev-vdW-DF2 search for a saddle and its ends in our DFT code, with the learned potential PET-MAD choosing the steps, 3 runs (100 atoms): 322 to 2,053 s each on 16 vCPUs (AMD EPYC, Intel Xeon).", "rev-vdW-DF2 relaxation of a slab in our DFT code (88 atoms): 45 s on 16 vCPUs (AMD EPYC).", "rev-vdW-DF2 single point on a slab in our DFT code, with a search for lower electronic states, 3 runs (88 to 100 atoms): 29 to 487 s each on 16 vCPUs (AMD EPYC).", "r²SCAN+rVV10 single point on a slab in our DFT code, with a search for lower electronic states, 2 runs (88 to 100 atoms): 112 to 150 s each on 16 vCPUs (AMD EPYC).", "optB88-vdW single point on a slab in our DFT code, with a search for lower electronic states, 2 runs (88 to 100 atoms): 32 to 63 s each on 16 vCPUs (AMD EPYC).", "RPBE single point on a slab in our DFT code, with a search for lower electronic states, 2 runs (88 to 100 atoms): 34 to 88 s each on 16 vCPUs (AMD EPYC, Intel Xeon).", "searches for saddles and their ends with a learned potential, and not DFT (100 atoms): 21 s on one shared H100.", "rev-vdW-DF2 force constants of an adsorbate by finite differences in our DFT code, 2 runs (100 atoms): 764 to 1,315 s each on 16 vCPUs (AMD EPYC, Intel Xeon)."]}